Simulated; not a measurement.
{"series": "La on Si's site in different crystals", "what_changes": "the host, in order of its band gap", "about": "These values are gathered from the members' own records, and the series may have further members that aren't given here. A pair of members is compared in the methods that have both. The methods disagree on it if two put it in opposite orders, each by more than any stated margin, and it's otherwise too close to tell if one is within that margin. Signs are counted likewise. A percentage is null where the mean size is within the margin. Agreement between methods doesn't show that they're right.", "quantities": [{"quantity": "the donor level, at which it stops being positive, in eV below the conduction-band bottom", "methods_and_checks": ["Each member is one guest atom in a supercell at one k-point, corrected for the cell's size, and usually by a larger cell in r²SCAN, which in narrow gaps has four. With VASP its structures were searched for in PBEsol and relaxed in r²SCAN, with rVV10 where that is named. The hybrids HSE06 and DD-RSH-CAM, in our DFT code, start mainly from those and from each other's, and r²SCAN's levels are set against HSE06's band edges, so the three aren't independent. Spin–orbit coupling is left out. Where an element has several sites, members may be on different ones. A value that isn't settled is left out, and the members' own records have further doubts. On 104 measured levels r²SCAN was 14% of the gap off on average, which passed our mark. It missed on 3d metals on a site and in Ge. On 105 measured levels HSE06 was 13% of the gap off on average, which passed our mark. It missed on 3d metals on a site, on interstitials and in Ge. On 98 measured levels DD-RSH-CAM was 16% of the gap off on average, which passed our mark. It missed on 3d metals on a site, on interstitials, in Ge, on single acceptors, on interstitial hydrogen and on 3d metals. The tests of the method as it's run here weren't blind: the calculation, and our rules for which values count, were refined after results on those cases had been seen, though nothing was fitted to them. In earlier blind tests against measurement, all three passed our mark on hydrogen and missed it on single donors, and r²SCAN passed it on 3d metals and missed it on single acceptors. A level in the gap is never negative, so the tally of signs says nothing here."], "members": [{"member": "GeSi3 (P-4m2)", "r²SCAN": 0.55, "HSE06": 0.57, "DD-RSH-CAM": 0.54}, {"member": "GeSi (F-43m)", "r²SCAN": 0.63, "HSE06": 0.63, "DD-RSH-CAM": 0.59}, {"member": "Si (Fd-3m)", "r²SCAN": 0.54, "HSE06": 0.58, "DD-RSH-CAM": 0.57}, {"member": "SiC (F-43m)", "note": "It was also given starting structures that our other runs suggested, which other members may have lacked.", "r²SCAN": 1.31, "HSE06": 1.44, "DD-RSH-CAM": 1.48}, {"member": "SiC (P6_3mc)", "r²SCAN": 2.38, "HSE06": 2.56, "DD-RSH-CAM": 2.59}, {"member": "Si2CN4 (Aea2)", "note": "It isn't settled in r²SCAN.", "HSE06": 5.43, "DD-RSH-CAM": 6.09}, {"member": "Si3N4 (P6_3/m)", "note": "None is counted, though there may be one, in r²SCAN. It isn't settled in HSE06 and DD-RSH-CAM."}, {"member": "ZrSiO4 (I4_1/amd)", "note": "It is (+1/−1) in HSE06. It isn't settled in r²SCAN.", "HSE06": 4.39, "DD-RSH-CAM": 4.91}, {"member": "Si2ON2 (Cmc2_1)", "note": "None is counted, though there may be one, in r²SCAN. It isn't settled in HSE06 and DD-RSH-CAM."}, {"member": "HfSiO4 (I4_1/amd)", "note": "It isn't settled in r²SCAN.", "HSE06": 5.11, "DD-RSH-CAM": 5.69}], "agreement": {"margin": 0.05, "all methods": {"on_each_member's_sign": {"agree": 8, "disagree": 0}, "on_each_pair's_order": {"agree": 25, "disagree": 0, "too_close_to_tell": 3}}, "DD-RSH-CAM against HSE06": {"on_each_member's_sign": {"agree": 8, "disagree": 0}, "on_each_pair's_order": {"agree": 25, "disagree": 0, "too_close_to_tell": 3}, "mean_difference": 0.219, "mean_absolute_difference_as_percent_of_the_mean_size": 9.2, "mean_absolute_difference_in_changes_between_members_as_percent_of_their_mean_size": 13.8}, "r²SCAN against HSE06": {"on_each_member's_sign": {"agree": 5, "disagree": 0}, "on_each_pair's_order": {"agree": 8, "disagree": 0, "too_close_to_tell": 2}, "mean_difference": -0.074, "mean_absolute_difference_as_percent_of_the_mean_size": 6.4, "mean_absolute_difference_in_changes_between_members_as_percent_of_their_mean_size": 9.7}}}, {"quantity": "the acceptor level, at which it turns negative, in eV above the valence-band top", "methods_and_checks": ["Each member is one guest atom in a supercell at one k-point, corrected for the cell's size, and usually by a larger cell in r²SCAN, which in narrow gaps has four. With VASP its structures were searched for in PBEsol and relaxed in r²SCAN, with rVV10 where that is named. The hybrids HSE06 and DD-RSH-CAM, in our DFT code, start mainly from those and from each other's, and r²SCAN's levels are set against HSE06's band edges, so the three aren't independent. Spin–orbit coupling is left out. Where an element has several sites, members may be on different ones. A value that isn't settled is left out, and the members' own records have further doubts. On 104 measured levels r²SCAN was 14% of the gap off on average, which passed our mark. It missed on 3d metals on a site and in Ge. On 105 measured levels HSE06 was 13% of the gap off on average, which passed our mark. It missed on 3d metals on a site, on interstitials and in Ge. On 98 measured levels DD-RSH-CAM was 16% of the gap off on average, which passed our mark. It missed on 3d metals on a site, on interstitials, in Ge, on single acceptors, on interstitial hydrogen and on 3d metals. The tests of the method as it's run here weren't blind: the calculation, and our rules for which values count, were refined after results on those cases had been seen, though nothing was fitted to them. In earlier blind tests against measurement, all three passed our mark on hydrogen and missed it on single donors, and r²SCAN passed it on 3d metals and missed it on single acceptors. A level in the gap is never negative, so the tally of signs says nothing here."], "members": [{"member": "GeSi3 (P-4m2)", "r²SCAN": 0.6, "HSE06": 0.5, "DD-RSH-CAM": 0.48}, {"member": "GeSi (F-43m)", "r²SCAN": 0.59, "HSE06": 0.53, "DD-RSH-CAM": 0.51}, {"member": "Si (Fd-3m)", "r²SCAN": 0.83, "HSE06": 0.75, "DD-RSH-CAM": 0.76}, {"member": "SiC (F-43m)", "note": "It was also given starting structures that our other runs suggested, which other members may have lacked.", "r²SCAN": 1.52, "HSE06": 1.32, "DD-RSH-CAM": 1.48}, {"member": "SiC (P6_3mc)", "r²SCAN": 1.3, "HSE06": 1.07, "DD-RSH-CAM": 1.23}, {"member": "Si2CN4 (Aea2)", "note": "It rests on a trapped carrier's orbital in r²SCAN.", "r²SCAN": 1.65, "HSE06": 1.13, "DD-RSH-CAM": 2.12}, {"member": "Si3N4 (P6_3/m)", "r²SCAN": 1.99, "HSE06": 1.83, "DD-RSH-CAM": 2.63}, {"member": "ZrSiO4 (I4_1/amd)", "note": "It is (+1/−1) in HSE06. It rests on a trapped carrier's orbital in r²SCAN.", "r²SCAN": 2.18, "HSE06": 2.07, "DD-RSH-CAM": 3.16}, {"member": "Si3N4 (P31c)", "note": "It rests on a trapped carrier's orbital in r²SCAN. In HSE06 and DD-RSH-CAM a state came from a start with a further trapped hole, which r²SCAN wasn't given.", "r²SCAN": 2.66, "HSE06": 2.26, "DD-RSH-CAM": 3.09}, {"member": "Si2ON2 (Cmc2_1)", "r²SCAN": 2.06, "HSE06": 1.89, "DD-RSH-CAM": 3.03}, {"member": "HfSiO4 (I4_1/amd)", "note": "It rests on a trapped carrier's orbital in r²SCAN.", "r²SCAN": 2.55, "HSE06": 2.21, "DD-RSH-CAM": 3.3}], "agreement": {"margin": 0.05, "all methods": {"on_each_member's_sign": {"agree": 11, "disagree": 0}, "on_each_pair's_order": {"agree": 51, "disagree": 3, "too_close_to_tell": 1}}, "HSE06 against r²SCAN": {"on_each_member's_sign": {"agree": 11, "disagree": 0}, "on_each_pair's_order": {"agree": 52, "disagree": 1, "too_close_to_tell": 2}, "mean_difference": -0.215, "mean_absolute_difference_as_percent_of_the_mean_size": 13.2, "mean_absolute_difference_in_changes_between_members_as_percent_of_their_mean_size": 18.9}, "DD-RSH-CAM against r²SCAN": {"on_each_member's_sign": {"agree": 11, "disagree": 0}, "on_each_pair's_order": {"agree": 52, "disagree": 2, "too_close_to_tell": 1}, "mean_difference": 0.351, "mean_absolute_difference_as_percent_of_the_mean_size": 25.8, "mean_absolute_difference_in_changes_between_members_as_percent_of_their_mean_size": 58.2}}}, {"quantity": "formation energy from the elements at 0 K, with the Fermi level in mid-gap, in eV", "methods_and_checks": ["The guest comes from its element at 0 K, and any atom that it replaces returns to its own, so no compound limits their chemical potentials. The Fermi level is in the middle of HSE06's gap, and each method has its own lowest charge there. The elements have r²SCAN's structures and magnetic orders in each method, but for weak moments and moves worth under 0.05 eV, and any change that r²SCAN found in a larger supercell is added in each. Unless it's noted otherwise, the r²SCAN and rev-vdW-DF2 values are VASP's, shifted by our DFT code's difference from it on single points in r²SCAN. The HSE06 value comes from the same code and supercells as its levels, with no dispersion forces. The rev-vdW-DF2 value comes from single points in VASP on r²SCAN's structures and spins, at each charge within 0.5 eV of the lowest in r²SCAN. HSE06's and rev-vdW-DF2's formation energies haven't been checked against measurements."], "members": [{"member": "GeSi3 (P-4m2)", "note": "The charge in mid-gap is 0 in r²SCAN, 0 in HSE06, −1 in rev-vdW-DF2. HSE06's value rests on elemental La, and a hybrid is poorly suited to a metal with partly filled d bands.", "r²SCAN": 2.19, "HSE06": 2.3, "rev-vdW-DF2": 2.07}, {"member": "GeSi (F-43m)", "note": "The charge in mid-gap is 0 in r²SCAN, −1 in HSE06, −1 in rev-vdW-DF2. HSE06's value rests on elemental La, and a hybrid is poorly suited to a metal with partly filled d bands.", "r²SCAN": 1.97, "HSE06": 2.08, "rev-vdW-DF2": 1.67}, {"member": "Si (Fd-3m)", "note": "The charge in mid-gap is +1 in r²SCAN, 0 in HSE06, 0 in rev-vdW-DF2. HSE06's value rests on elemental La, and a hybrid is poorly suited to a metal with partly filled d bands.", "r²SCAN": 2.5, "HSE06": 2.61, "rev-vdW-DF2": 2.39}, {"member": "SiC (F-43m)", "note": "HSE06's value rests on elemental La, and a hybrid is poorly suited to a metal with partly filled d bands. It was also given starting structures that our other runs suggested, which other members may have lacked.", "r²SCAN": 6.27, "HSE06": 6.43, "rev-vdW-DF2": 6.27}, {"member": "SiC (P6_3mc)", "note": "HSE06's value rests on elemental La, and a hybrid is poorly suited to a metal with partly filled d bands.", "r²SCAN": 5.6, "HSE06": 5.54, "rev-vdW-DF2": 5.55}, {"member": "Si2CN4 (Aea2)", "note": "HSE06's value rests on elemental La, and a hybrid is poorly suited to a metal with partly filled d bands.", "r²SCAN": 0.21, "HSE06": 0.46, "rev-vdW-DF2": 0.05}, {"member": "Si3N4 (P6_3/m)", "note": "HSE06's value rests on elemental La, and a hybrid is poorly suited to a metal with partly filled d bands.", "r²SCAN": 3.44, "HSE06": 3.53, "rev-vdW-DF2": 3.22}, {"member": "ZrSiO4 (I4_1/amd)", "note": "HSE06's value rests on elemental La, and a hybrid is poorly suited to a metal with partly filled d bands.", "r²SCAN": 4.39, "HSE06": 4.4, "rev-vdW-DF2": 4.16}, {"member": "Si3N4 (P31c)", "note": "In HSE06 and DD-RSH-CAM a state came from a start with a further trapped hole, which r²SCAN wasn't given.", "r²SCAN": 2.85, "rev-vdW-DF2": 2.59}, {"member": "Si2ON2 (Cmc2_1)", "note": "HSE06's value rests on elemental La, and a hybrid is poorly suited to a metal with partly filled d bands.", "r²SCAN": 2.61, "HSE06": 2.72, "rev-vdW-DF2": 2.28}, {"member": "HfSiO4 (I4_1/amd)", "note": "HSE06's value rests on elemental La, and a hybrid is poorly suited to a metal with partly filled d bands. The shift of VASP's values is 0.29 eV upwards.", "r²SCAN": 4.53, "HSE06": 4.62, "rev-vdW-DF2": 4.5}], "agreement": {"margin": 0.1, "all methods": {"on_each_member's_sign": {"agree": 10, "disagree": 0, "too_close_to_tell": 1}, "on_each_pair's_order": {"agree": 54, "disagree": 1}}, "rev-vdW-DF2 against r²SCAN": {"on_each_member's_sign": {"agree": 10, "disagree": 0, "too_close_to_tell": 1}, "on_each_pair's_order": {"agree": 54, "disagree": 1}, "mean_difference": -0.165, "mean_absolute_difference_as_percent_of_the_mean_size": 5.0, "mean_absolute_difference_in_changes_between_members_as_percent_of_their_mean_size": 6.6}, "HSE06 against r²SCAN": {"on_each_member's_sign": {"agree": 10, "disagree": 0}, "on_each_pair's_order": {"agree": 45, "disagree": 0}, "mean_difference": 0.098, "mean_absolute_difference_as_percent_of_the_mean_size": 3.3, "mean_absolute_difference_in_changes_between_members_as_percent_of_their_mean_size": 4.1}}}]}